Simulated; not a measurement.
{"formula": "BaPd2S4", "space_group": "P2_1/m", "property": "surface energy and band edges", "of": {"face": "(0 1 0)", "terminations": ["PdS2, with BaPdS2 at 1.70 Å beneath it as cut", "BaPdS2, with PdS2 at 1.70 Å beneath it as cut"]}, "method": {"name": "r²SCAN on a slab", "program": "dft"}, "notes": ["The cut breaks 8.7 Ba–S (3.25 to 3.45 Å) and 6.5 Pd–S (2.33 to 2.35 Å) bonds per nm², for the two new faces together.", "The slab's two sides differ, so its energy and stress are their means, and any pair of numbers is in the order of the terminations.", "The slab is bare and stoichiometric. A learned potential (PET-OMat) chose its cut."], "caution": "Some of these results are doubtful; see the notes after them.", "structure": {"cell": {"a": 6.753, "b": 6.82, "c": 7.269, "beta": 110.05}, "sites": [["Ba", "2e", 0.285, 0.25, 0.4945], ["Pd", "2a", 0, 0, 0], ["Pd", "2e", 0.517, 0.25, 0.0109], ["S", "2e", 0.0263, 0.25, 0.7876], ["S", "2e", 0.7964, 0.25, 0.5094], ["S", "4f", 0.3675, 0.0046, 0.1443]], "relaxed_in": "r²SCAN", "starting_structure": "a calculated one from the Materials Project", "slab": {"atoms": 42, "thickness_A": 20.5, "surface_cell": {"a": 6.75, "b": 7.27, "gamma": 70.0}}}, "values": {"mean_surface_energy_J_per_m2": null, "ionisation_energy_eV": null, "electron_affinity_eV": null}, "ground_state": {"method": "r²SCAN", "program": "dft", "energy_above_hull_meV_per_atom": 0, "magnetic_order": "none"}, "notes_on_the_results": {"notes": ["As cut, the slab has an electric field inside, from a polar cut or from charge that passes between its sides, and it wasn't relaxed. Another termination of this face needn't have one. Such a field tilts a slab's levels, and makes its energy depend on its thickness. So its figures are unreliable, and none is given as a value.", "The remaining notes are on the crystal's structure and ground state.", "At its size, the gap in r²SCAN is typically 20 to 40% too narrow, by our tests, and can be under half the real one."], "on_the_method": {"known_error": "None applies, since it gives no value."}}, "run_times": {"this_property": ["The learned potential PET-OMat, first guess at the structure, which DFT may not use (14 atoms): 9 s on 4 vCPUs (AMD EPYC).", "The learned potential PET-OMat, screening and relaxations of candidate slabs, 3 runs (at most 128 atoms): from 60 s (1 face) to 5.5 min (15 faces) on 16 vCPUs (Intel Xeon), summing to 7.7 min.", "r²SCAN relaxation in a fixed cell, 9 runs (cell with vacuum): from 14 s (42 atoms, 9 k-points, 3 steps) to 3.4 min (84 atoms, 18 k-points, 7 steps) on 16 vCPUs (AMD EPYC), summing to 12 min.", "r²SCAN single point, 13 runs: from 16 s (14 atoms, 140 k-points) to 2.6 min (84 atoms, 32 k-points, cell with vacuum) on 16 vCPUs (AMD EPYC), summing to 13 min.", "r²SCAN single point, 6 runs: from 14 s (14 atoms, 36 k-points) to 30 s (28 atoms, 9 k-points, cell with vacuum) on 4 vCPUs (AMD EPYC), summing to 2.3 min.", "r²SCAN single point with band energies, 4 runs (cell with vacuum): from 34 s (42 atoms, 9 k-points, bands at 16 k-points) to 4.7 min (98 atoms, 10 k-points, bands at 10 k-points) on 16 vCPUs (AMD EPYC), summing to 10 min.", "r²SCAN single point with band energies, 2 runs (14 atoms, bands at 1 k-point): 9 s (3×3×3 k-mesh) and 13 s (48 k-points) on 4 vCPUs (AMD EPYC).", "HSE06 single point with band energies (14 atoms, 48 k-points, bands at 3 k-points): 29 s on 16 vCPUs (AMD EPYC).", "HSE06 single point (70 atoms, 3 k-points, cell with vacuum): 74 min on 32 vCPUs (AMD EPYC).", "HSE06 single point, 3 runs (cell with vacuum): from 8.6 min (28 atoms, 4 k-points) to 94 min (56 atoms, 6 k-points) on 16 vCPUs (AMD EPYC), summing to 1.9 h.", "Together these used 82 vCPU-hours.", "These runs were for 5 cuts of its faces together."]}}